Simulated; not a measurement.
{"formula": "Am4O4S3", "space_group": "Amm2", "property": "magnetic ordering temperature, exchange couplings and magnons", "method": {"name": "r²SCAN linear response, with a classical Monte Carlo", "program": "The DFT code and UppASD 6.0.2", "known_error": "Our tests had too few crystals with such spins to give its error, but a weak ferromagnet's temperature can be over ten times too high."}, "notes": ["These values belong to the calculated collinear order, which may well not be the real one, and another order would have others.", "The spins are turned slightly, with all the electrons free to relax, and the energy is mapped on E = −Σ J e·e over pairs of unit vectors, so a positive J favours parallel spins.", "The response is on a k-mesh of 640 points, with 122 empty bands and a smearing of 0.1 eV.", "The Curie–Weiss temperature is much rougher than an ordering temperature, and can have the wrong sign where couplings compete.", "An element's sites are numbered as they come in the structure.", "The remaining notes are on the crystal's structure and ground state.", "Nearly all the compounds of Am from which the hull is built are copies of like elements' compounds, so a missing competing phase is likelier than usual.", "A partly filled 5f shell has several states in r²SCAN, and a calculation can end in one that is up to 0.1 eV per atom above the lowest, with another gap and another ranking of the magnetic orders. In our tests against measurement, r²SCAN bound trivalent americium too weakly, by about 0.8 eV for each Am atom, and tetravalent by 0.4. So it can make americium divalent where it really isn't.", "The ground state's moments on americium are the spins alone, without the orbital moments that spin–orbit coupling brings. In trivalent americium, the usual kind, the orbital moment cancels the spin, so americium may really have no moment.", "r²SCAN puts the filled 5f levels of americium too high and the empty ones too low, which can close a gap, and then makes its magnetic order unreliable.", "Without a U, r²SCAN can turn an insulating oxide or halide with moments into a metal.", "r²SCAN can give a metal moments that are too large, or that the real one lacks, and can choose the wrong order."], "caution": "Some of these results are doubtful; see the notes after them.", "values": {"curie_temperature_K": null}, "structure": {"cell": {"a": 8.28, "b": 3.887, "c": 12.418}, "sites": [["Am", "2a", 0, 0, 0], ["Am", "2b", 0.5, 0, 0.0278], ["Am", "4c", 0.2342, 0, 0.7011], ["O", "2a", 0, 0, 0.5966], ["O", "2b", 0.5, 0, 0.6321], ["O", "4c", 0.2424, 0, 0.0947], ["S", "2a", 0, 0, 0.323], ["S", "4c", 0.3704, 0, 0.3636]], "relaxed_in": "r²SCAN", "starting_structure": "a guess, made by putting other elements into another crystal's structure, with its cell estimated from like compounds, by learned potentials and a fit to DFT's volumes"}, "ground_state": {"method": "r²SCAN", "program": "dft", "energy_above_hull_meV_per_atom": 25, "magnetic_order": "ferromagnetic"}, "notes_on_the_results": {"notes": ["Because of the f moments of Am, none of the figures below is given as a value.", "An oxide or a halide without a gap is often a false metal, whose couplings can be far from the real crystal's.", "In this calculation it is a metal. Its spins are Am1 5.96, Am2 5.97 and Am3 6.03 μB, with what they induce around them. Spin–orbit coupling is left out, and the functional describes the f moments of Am badly, so what follows may be far from the truth.", "The chief couplings in meV, each with the first atom's number of such neighbours: Am2–Am3 +9.4 (4 at 3.64 Å); Am1–Am3 +2.0 (4 at 3.71 Å), +4.8 (2 at 4.19 Å); Am3–Am3 +6.2 (3 at 3.88 Å); Am1–Am1 +13.8 (2 at 3.89 Å); Am2–Am2 −1.3 (2 at 3.89 Å); Am1–Am2 +3.9 (2 at 4.15 Å). They are chosen by strength, number and nearness, and the strongest left out is Am3–Am3 +2.3 (1 at 4.40 Å).", "All of one atom's couplings add up to: Am1 +68.6, Am2 +56.2, Am3 +63.9 meV. The model fades them out between 7 and 14 Å, and each sum is of the faded ones, though the chief couplings are given whole. Couplings that aren't listed change these sums markedly.", "In the model this order is stable against every small turn, so no spiral, canting or other order lies lower.", "In a classical Monte Carlo (UppASD) it orders at 193 K, against 245 K in mean field. The Curie–Weiss temperature is +244 K.", "Magnons, by UppASD's linear spin-wave theory without anisotropy: their band is 32 meV wide, and the stiffness D of ħω = Dq² is 70 meV Å², the geometric mean of three principal values that run from 61 to 86. That is an exchange stiffness A of 3.4 pJ/m. The higher magnons would be broadened by the electrons' spin flips.", "The remaining notes are on the crystal's structure and ground state.", "Spin–orbit coupling takes the ground state's density of states at the Fermi level from 0.39 to 1.04 per eV per atom. So large a change may come from a sharp peak, and is then unreliable."]}, "run_times": {"this_property": ["r²SCAN single point (11 atoms, 96 k-points, spin-polarised, light settings): 91 s on 4 vCPUs (Intel Xeon).", "r²SCAN single point with exchange couplings (11 atoms, 640 k-points, spin-polarised): 83 min on 16 vCPUs (Intel Xeon).", "UppASD, classical Heisenberg Monte Carlo temperature scan with the model's ground state and spin waves (4 spins and 452 couplings per cell, supercells of some thousands of spins): 16 s on 16 vCPUs (AMD EPYC).", "Together these used 22 vCPU-hours."]}}